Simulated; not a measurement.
{"what": "The passage of one Au atom through monolayer 1H-MoS₂ with three empty S columns about one ring.", "series": ["Metals through monolayer 1H-MoS₂ with three empty S columns about one ring (the metal changes)", "Au through openings in monolayer 1H-MoS₂ (the opening changes)"], "method": "Plane-wave PAW DFT in our DFT code, with a smooth cutoff about 450 eV, Gaussian smearing of 0.01 eV, a dipole correction and a search for lower electronic states at each minimum and top. Structures, and every value that names no other method, are from r²SCAN+rVV10 on Γ alone, at its own lattice constant. The values of HSE06+rVV10, rev-vdW-DF2, RPBE are single points at those structures, and not their own minima or saddles. HSE06's rVV10 has our DFT code's own fitted damping. RPBE has no dispersion. Each value under energies includes the change that r²SCAN+rVV10 gave on a Γ-centred 3×3 k-mesh. The periodic cell is neutral, with one guest, and the sheet free-standing, with no substrate, metal film or field. Energies are static, with no zero-point or thermal terms, and with collinear spin and no spin–orbit coupling.", "search": "The learned potential PET-MAD-S 1.6 proposed the structures: it dropped the atom on up to ten spots of each face (or of one, where they're alike) and put it at 16 random places in the sheet, all within 2.4 Å of the defect's middle, and relaxed 10 ways through, of which 2 had their minima relaxed in DFT. The minima and tops given here were then relaxed in r²SCAN+rVV10, with every atom free and the cell fixed, the tops by a climbing elastic band. The atom was also dropped into the widest channel in r²SCAN+rVV10 itself. The path is the lowest over all those hops, which may be joined through copies by symmetry. Hops that looked far lower than the highest weren't climbed. No path was tried on which the atom stays behind in place of one of the sheet's, so a lower route may exist. The landings and the path were chosen on the coarser k-mesh. In choosing the deepest minimum, one more within 0.15 eV of the lowest was also compared on the finer one.", "lab_check": "The barriers are unchecked, as we found no measured one for a metal's passage through a known opening. Against related measurements, mostly on supported sheets or bulk crystals, r²SCAN+rVV10 missed two of our marks. Taking a top under the free atom's energy plus 0.3 eV as passable, it gave 4 of 5 reported outcomes (3 of them inferred with DFT's help), but not the only one that was blocked, Au at bilayer silica. For K on graphene it gave a binding 46% (0.46 eV) stronger, and a height just over 7% lower, than those on graphite, against marks of 25% and 7%. It met our marks on 6 bond lengths in graphene's holes (1.2% off on average; 4 are EXAFS fits of N-doped carbon powders) and on adatoms' sites and magnetism (5 of 6 right, but not Co's site).", "known_errors": "The search can miss a lower path or minimum. A second one, with other random starts and twice the effort, moved 5 of 58 random cases' barriers by over 0.1 eV: one down by 0.4 eV (53%), and four up by 8 to 14%. Another learned potential led DFT to a barrier over 0.1 eV lower in 2 of 27 (by 4 to 5%), and to such a deeper minimum in 1 of 28 (by 7% of its binding). Cells about twice as large moved 10 barriers by 0.05 eV on average (1.5% of their mean, but 45% of the smallest), and their binding energies by up to 7%, though the cases that depend most on the k-mesh weren't among them. In 4 cases VASP, on the same structures, differed by up to 0.02 eV in the barrier (at most 8%) and up to 0.13 eV in the binding energy (29% of that one).", "definitions": "A minimum counts if the guest has pulled none of the sheet's atoms from its place and lies within 3.2 Å of the defect's axis, or else only where no other was found. A landing is the lowest such one that an atom dropped from that side relaxed into, which can lie within the sheet, or at which the proposed paths stopped at over 2.1 Å from the middle on that side, if the way from there has the same top. A barrier is the path's top over that landing, so it leaves out the energy to get away again afterwards. The binding energy is the free atom's and the empty sheet's, less that of the deepest minimum that counts, which needn't lie on the path. A height is over the sheet's middle plane, as that lies about the atom. The solid metal is fcc Au.", "empty_sheet": {"cell": "Mo27S48", "unstrained_lattice_constant_A": 3.172, "faces_are_alike": true, "widest_straight_channel_radius_to_the_nuclei_A": 1.84, "cell_moment_muB": {"r²SCAN+rVV10": 2.0, "HSE06+rVV10": 2.0, "rev-vdW-DF2": 0.0, "RPBE": 2.0}, "highest_filled_and_lowest_empty_level_from_the_upper_vacuum_eV": {"r²SCAN+rVV10": [-5.76, -5.4], "HSE06+rVV10": [-6.04, -5.14]}, "about": "This is the lowest form that was found from starts near the plain cut. One whose atoms have hopped to other sites could be lower.", "largest_move_as_the_opening_relaxed_A": 0.34}, "free_atom_moment_muB": {"r²SCAN+rVV10": 1.0, "HSE06+rVV10": 1.0, "rev-vdW-DF2": 1.0, "RPBE": 1.0}, "outcome": "In r²SCAN+rVV10 the opening holds the atom 3.2 eV more tightly than the perfect sheet does, so getting away costs more than passing.", "energies": {"barrier_from_above_eV": {"r²SCAN+rVV10": 1.5, "HSE06+rVV10": 1.15, "rev-vdW-DF2": 1.63, "RPBE": 1.94}, "binding_energy_eV": {"r²SCAN+rVV10": 4.2, "HSE06+rVV10": 3.97, "rev-vdW-DF2": 4.03, "RPBE": 3.06}, "top_over_the_free_atom_eV": {"r²SCAN+rVV10": -2.7, "HSE06+rVV10": -2.82, "rev-vdW-DF2": -2.4, "RPBE": -1.12}, "deepest_minimum_over_the_solid_metal_eV": {"r²SCAN+rVV10": -0.38}, "top_over_the_solid_metal_eV": {"r²SCAN+rVV10": 1.12}, "deepest_minimum_over_an_adatom_on_the_perfect_sheet_eV": {"r²SCAN+rVV10": -3.16, "HSE06+rVV10": -3.17, "rev-vdW-DF2": -3.13, "RPBE": -2.73}, "top_over_an_adatom_on_the_perfect_sheet_eV": {"r²SCAN+rVV10": -1.65, "HSE06+rVV10": -2.02, "rev-vdW-DF2": -1.5, "RPBE": -0.79}}, "agreement": {"barrier_from_above": "The 4 functionals span 0.79 eV (53% of r²SCAN+rVV10's value), and agree on the sign.", "binding_energy": "The 4 functionals span 1.14 eV (27% of r²SCAN+rVV10's value), and agree on the sign.", "top_over_the_free_atom": "The 4 functionals span 1.70 eV (63% of r²SCAN+rVV10's value), and agree on the sign."}, "rates": {"about": "log₁₀ of the passages a second of an atom at the upper landing, by Arrhenius's law with an assumed, and not calculated, attempt frequency of 10¹³ per second. It leaves out getting away on the far side, and the atom's leaving by easier ways.", "at_100_C": {"r²SCAN+rVV10": -7.3, "HSE06+rVV10": -2.5, "rev-vdW-DF2": -9.0, "RPBE": -13.2, "spread_in_decades": 10.7}, "at_400_C": {"r²SCAN+rVV10": 1.8, "HSE06+rVV10": 4.4, "rev-vdW-DF2": 0.8, "RPBE": -1.5, "spread_in_decades": 5.9}}, "landing_from_above": {"height_A": 1.98, "nearest_neighbours_A": {"Mo": [2.65, 2.65, 2.87]}, "guest_hirshfeld_moment_muB": 0.04, "guest_bader_charge_e": -0.33, "largest_move_of_a_sheet_atom_A": 0.45, "cell_moment_muB": {"r²SCAN+rVV10": 1.0, "HSE06+rVV10": 1.0, "rev-vdW-DF2": 1.0, "RPBE": 1.0}, "highest_filled_and_lowest_empty_level_from_the_upper_vacuum_eV": {"r²SCAN+rVV10": [-5.59, -5.25], "HSE06+rVV10": [-5.86, -5.12]}}, "top_of_the_path": {"height_A": 0.84, "nearest_neighbours_A": {"Mo": [2.54, 2.55, 2.65]}, "guest_hirshfeld_moment_muB": 0.02, "guest_bader_charge_e": -0.7, "sheet_bonds_made": ["Mo–S from 3.82 to 2.59 Å"], "largest_move_of_a_sheet_atom_A": 1.05, "cell_moment_muB": {"r²SCAN+rVV10": 1.0, "HSE06+rVV10": 1.0, "rev-vdW-DF2": 1.0, "RPBE": 1.0}, "highest_filled_and_lowest_empty_level_from_the_upper_vacuum_eV": {"r²SCAN+rVV10": [-5.76, -5.46], "HSE06+rVV10": [-6.0, -5.44]}, "energy_of_bending_the_sheet_alone_eV": 2.44}, "path": {"about": "From above to below, in r²SCAN+rVV10, without the finer mesh. Energies count from the landing from above, and the images' include the smearing's entropy.", "steps": [{"minimum_eV": 0.0, "height_A": 1.98, "nearest_neighbours_A": {"Mo": [2.65, 2.65, 2.87]}}, {"hop": "climbed", "top_eV": 0.2, "images_height_A": [1.98, 1.95, 2.06, 2.1, 2.07, 1.97, 1.89], "images_eV": [0.0, 0.04, 0.15, 0.2, 0.16, 0.06, -0.01], "images_cell_moment_muB": [1.0, 1.0, 1.0, 1.0, 1.0, 1.0, 1.0]}, {"minimum_eV": -0.01, "height_A": 1.89, "nearest_neighbours_A": {"Mo": [2.65, 2.65, 2.88]}}, {"hop": "climbed", "top_eV": 1.43, "images_height_A": [1.89, 1.2, 0.84, 0.27, -0.77, -0.8, -1.37, -1.89], "images_eV": [-0.01, 1.16, 1.43, 1.38, 1.35, 1.32, 0.78, -0.01], "images_cell_moment_muB": [1.0, 1.0, 1.0, 1.0, 1.0, 1.0, 1.0, 1.0]}, {"minimum_eV": -0.01, "height_A": -1.89, "nearest_neighbours_A": {"Mo": [2.65, 2.65, 2.88]}}, {"hop": "climbed", "top_eV": 0.2, "images_height_A": [-1.89, -1.97, -2.07, -2.1, -2.07, -1.97, -1.88], "images_eV": [-0.01, 0.06, 0.16, 0.2, 0.15, 0.06, -0.01], "images_cell_moment_muB": [1.0, 1.0, 1.0, 1.0, 1.0, 1.0, 1.0]}, {"minimum_eV": 0.0, "height_A": -1.98, "nearest_neighbours_A": {"Mo": [2.65, 2.65, 2.87]}}], "crosses_this_far_from_the_axis_A": 1.3, "higher_paths_tops_eV": [1.61]}, "structures": {"about": "Cartesian positions in Å, from r²SCAN+rVV10, of the guest and of 24 of the sheet's atoms about its way.", "cell": [[14.276, 8.242, 0.0], [-14.276, 8.242, 0.0], [0.0, 0.0, 17.0]], "empty": ["Mo 4.66 -0.88 0.00", "Mo 3.05 1.74 0.00", "S -3.13 3.54 1.55", "S -3.13 3.54 -1.55", "Mo 0.00 1.65 0.00", "S 0.00 3.32 1.59", "S 0.00 3.32 -1.59", "Mo -3.07 -3.56 0.00", "S -1.51 -4.49 1.54", "S -1.51 -4.49 -1.54", "Mo 0.00 -3.51 0.00", "S 1.51 -4.49 1.54", "S 1.51 -4.49 -1.54", "Mo -1.57 -0.68 0.00", "Mo 3.07 -3.56 0.00", "Mo 1.57 -0.68 0.00", "S 2.95 -1.66 1.58", "S 2.95 -1.66 -1.58", "Mo -4.66 -0.88 0.00", "S -2.95 -1.66 1.58", "S -2.95 -1.66 -1.58", "S -4.67 0.93 1.55", "S -4.67 0.93 -1.55", "Mo -3.05 1.74 0.00"], "landing_from_above": ["Au -1.22 0.71 2.01", "Mo 4.60 -0.85 0.00", "Mo 3.03 1.79 0.00", "S -3.12 3.58 1.58", "S -3.11 3.54 -1.51", "Mo 0.26 1.71 0.05", "S 0.10 3.47 1.59", "S 0.04 3.38 -1.56", "Mo -3.11 -3.63 -0.01", "S -1.53 -4.53 1.53", "S -1.52 -4.51 -1.56", "Mo -0.03 -3.51 0.00", "S 1.50 -4.48 1.54", "S 1.50 -4.47 -1.56", "Mo -1.37 -1.08 0.05", "Mo 3.04 -3.55 0.00", "Mo 1.40 -0.78 0.00", "S 2.85 -1.65 1.59", "S 2.86 -1.65 -1.58", "Mo -4.63 -0.89 0.02", "S -2.97 -1.82 1.59", "S -2.92 -1.73 -1.56", "S -4.66 0.91 1.57", "S -4.61 0.93 -1.51", "Mo -3.04 1.76 0.06"], "top_of_the_path": ["Au -0.39 -1.26 0.79", "Mo 4.80 -0.92 -0.02", "Mo 3.19 1.63 0.02", "S -3.13 3.77 1.68", "S -3.13 3.78 -1.60", "Mo -0.35 1.81 0.06", "S -0.05 3.48 1.62", "S -0.04 3.46 -1.51", "Mo -3.10 -3.67 -0.04", "S -1.53 -4.54 1.55", "S -1.52 -4.58 -1.58", "Mo 0.07 -3.75 -0.01", "S 1.60 -4.53 1.57", "S 1.61 -4.56 -1.59", "Mo -2.49 -0.23 -0.24", "Mo 3.11 -3.60 -0.01", "Mo 1.88 -0.48 -0.05", "S 3.07 -1.66 1.53", "S 3.08 -1.66 -1.62", "Mo -4.90 -1.08 -0.03", "S -3.15 -1.76 1.48", "S -3.22 -1.91 -1.72", "S -4.57 0.88 1.46", "S -4.45 0.85 -1.54", "Mo -3.03 2.13 0.02"]}, "run_times": ["relaxation with r²SCAN+rVV10 in our DFT code (3 atoms): 6 s on 8 vCPUs (AMD EPYC).", "starting structures, relaxed by the learned potential PET-MAD-S 1.6 (75 atoms): 55 s on 4 vCPUs (AMD EPYC).", "r²SCAN+rVV10 relaxations in our DFT code, with searches for lower electronic states, 24 runs (75 to 76 atoms): 356 to 1,606 s each on 16 vCPUs (AMD EPYC, Intel Xeon).", "a search for resting places and paths, by the learned potential PET-MAD-S 1.6 (76 atoms): 883 s on 8 vCPUs (AMD EPYC).", "r²SCAN+rVV10 climbing elastic band in our DFT code, with a search for lower electronic states at its top, 4 runs (76 atoms): 1,728 to 2,356 s each on 16 vCPUs (AMD EPYC, Intel Xeon).", "single points in our DFT code, with searches for lower electronic states, by r²SCAN+rVV10, rev-vdW-DF2, RPBE, 5 runs (1 to 76 atoms): 32 to 1,523 s each on 16 vCPUs (AMD EPYC, AMD EPYC 9755).", "HSE06+rVV10 single point in our DFT code, started from r²SCAN+rVV10's, with searches for lower electronic states, 4 runs (1 to 76 atoms): 14 to 78 s each on one H200.", "single points in our DFT code, with searches for lower electronic states, by r²SCAN+rVV10 (75 atoms): 396 s on 16 vCPUs (AMD EPYC).", "r²SCAN+rVV10 relaxation of the solid metal in our DFT code (1 atoms): 7 s on 8 vCPUs (AMD EPYC)."]}